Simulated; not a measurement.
{"formula": "Sr3Co2RuO9", "space_group": "P1", "property": "plasma frequency and Fermi velocity", "method": {"name": "r²SCAN+U (U = 2.3 eV on Co)", "program": "The DFT code and BoltzTraP2 26.3.1", "known_error": "In our tests on 28 metals, its plasma frequencies missed the measured ones by 13% in the median and were mostly too high, most of all in the magnets Fe and FeSn, at 1.7 and 2.6 times the measured."}, "notes": ["BoltzTraP2 interpolated the bands from 1667 irreducible k-points. The sums over the Fermi surface are at 300 K, without spin–orbit coupling. The plasma frequency is Drude's, unscreened. All electrons are taken to have one mean free path λ, which isn't calculated. Correlations that make electrons heavier are left out.", "These figures depend on the U, and this method can leave a real Mott insulator metallic.", "These are the figures of the magnetic order that is given, and can change much with that order.", "The remaining notes are on the crystal's structure and ground state.", "r²SCAN+U can choose the wrong magnetic order, or give one to a crystal that really has none.", "With a U, an order of the d orbitals can distort a crystal far more than it really does."], "caution": "The crystal's structure or ground state is in some doubt; see the notes after the results.", "structure": {"cell": {"a": 5.495, "b": 5.537, "c": 6.772, "alpha": 89.12, "beta": 89.86, "gamma": 60.43}, "sites": [["Sr", "1a", 0, 0, 0], ["Sr", "1a", 0.3305, 0.3374, 0.6528], ["Sr", "1a", 0.663, 0.6672, 0.3269], ["Co", "1a", 0.3326, 0.3336, 0.1755], ["Co", "1a", 0.9978, 0.0001, 0.4798], ["Ru", "1a", 0.669, 0.6702, 0.8269], ["O", "1a", 0.0054, 0.4955, 0.9828], ["O", "1a", 0.1405, 0.1714, 0.3241], ["O", "1a", 0.1518, 0.6654, 0.3253], ["O", "1a", 0.3468, 0.8389, 0.6606], ["O", "1a", 0.5051, 0.9897, 0.9883], ["O", "1a", 0.5071, 0.505, 0.9888], ["O", "1a", 0.6491, 0.1584, 0.3239], ["O", "1a", 0.8232, 0.3566, 0.6593], ["O", "1a", 0.8388, 0.8448, 0.6704]], "relaxed_in": "r²SCAN+U (U = 2.3 eV on Co)", "starting_structure": "a calculated one from the Alexandria database"}, "values": {"plasma_frequency_eV": 1.12, "rms_fermi_velocity_1e5_m_per_s": 1.18, "resistivity_times_mean_free_path_1e-16_ohm_m2": 49.6, "lowest_plasma_frequency_eV": 0.63, "highest_plasma_frequency_eV": 1.33, "resistivity_times_mean_free_path_along_best_axis_1e-16_ohm_m2": 36.7, "resistivity_times_mean_free_path_along_worst_axis_1e-16_ohm_m2": 123, "spin_polarisation_of_current_percent": 100}, "ground_state": {"method": "r²SCAN+U", "program": "dft", "energy_above_hull_meV_per_atom": 26, "magnetic_order": "ferrimagnetic", "kind_of_order_is_decided_in_this_method": false}, "notes_on_the_results": {"notes": ["The plasma frequency is 1.33 eV at 4° from the normal to the ac plane, 1.27 at 5° from a and 0.63 at 4° from c, with a root mean square of 1.12.", "The resistivity times λ is 36.7 × 10⁻¹⁶ Ω m² at 5° from the normal to the ac plane, 39.9 at 6° from a and 123 at 3° from c, with a harmonic mean of 49.6.", "The mean plasma frequency is 1.12 eV for the majority spin and 0.00 eV for the minority spin, which add in squares. In these sums the two spins have 0.41 and 0.00 states per eV and atom. With one relaxation time, the current's spin polarisation is 100%, in favour of the majority spin.", "The remaining notes are on the crystal's structure and ground state.", "The crystal's structure is within 0.1 Å of space group C2.", "The crystal's relaxation began in space group P-3m1 with 15 atoms in the primitive cell, and didn't keep that symmetry.", "The magnetic order is undecided, since the lowest states are too close to rank with confidence.", "The ground state's Fermi level lies about 0.2 eV below a gap of about 0.4 eV, with 1 hole between them for every 15 atoms.", "The crystal comes out as a metal with its U, which suits insulators: a U favours moments, and an order of charges or orbitals that would open a gap can be missed.", "The ground state leaves out spin–orbit coupling, which is strong on Ru, and can change or remove the moments, and with them the order and any gap."]}, "run_times": {"this_property": ["r²SCAN+U single point with band energies, 7 runs (15 atoms, 486 k-points, spin-polarised): from 97 s to 2.2 min (both of those: bands at 556 k-points) on 16 vCPUs (AMD EPYC), summing to 13 min.", "BoltzTraP2, band interpolation and Boltzmann transport, 3 runs (15 atoms, 8 bands): from 4 s (253 irreducible k-points) to 16 s (1,667 irreducible k-points) on 4 vCPUs (AMD EPYC), summing to 24 s.", "Together these used 3.5 vCPU-hours."]}}